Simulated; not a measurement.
{"formula": "CsRbCoBr4", "space_group": "P2_1/m", "property": "relaxed structure and formation energy", "method": {"name": "r²SCAN+U+rVV10 (U = 2.3 eV on Co)", "program": "dft", "known_error": "On oxides and halides with a U in our tests, it missed measured formation enthalpies by 0.03 eV per atom and volumes by 2% on average. Its competing phases and elements may have used any of our builds. Put on one zero, their energies agreed within 0.13 meV per atom in nine of ten, but about one magnetic run in fifty ended in another state."}, "notes": ["A learned potential took the relaxation's first steps, and DFT finished it. No distortion of lower symmetry was looked for, except any that an order of spins or orbitals brings, so the crystal may be unstable against one.", "The hull is built from a list of measured and predicted phases of these elements, in the same method. Most of those were relaxed by a learned potential and then loosely by DFT, which in a few left the potential's cell as it was.", "The energies of the metals with a U, and of O₂, F₂ and Cl₂, each have a shift that is fitted to measured formation enthalpies.", "A label such as Br1 counts that element's sites, in the structure's order.", "The formation energy is relative to bcc Cs, bcc Rb, Co's fitted energy and solid Br₂.", "Our list of phases has no other structure of this formula, so none was compared.", "Its gap is called direct or indirect in the zone of the magnetic cell, which is twice as large as the crystal's primitive cell and folds its bands.", "In our tests on five chlorides and bromides, the gap in r²SCAN with a U was up to 1.5 eV too narrow.", "r²SCAN+U+rVV10 can choose the wrong magnetic order, or give one to a crystal that really has none."], "caution": "Some of these results are doubtful; see the notes after them.", "values": {"formation_energy_eV_per_atom": -1.491, "energy_above_hull_meV_per_atom": 0, "band_gap_eV": 3.26, "gap_is_direct": false, "least_direct_gap_eV": 3.28, "density_g_per_cm3": 4.02, "volume_Å3_per_atom": 35.19, "magnetic_order": "antiferromagnetic", "kind_of_order_is_decided_in_this_method": true, "net_moment_μB_per_formula_unit": 0.0, "dimensions_of_bonding": 3, "is_polar": false, "nearest_neighbours_Å": {"Co–Br": 2.4, "Rb–Br": 3.4, "Cs–Br": 3.6}, "neighbours": {"Cs": "10 Br (8 at 3.60 to 3.80 and 2 at 4.33 Å) and 1 Co at 4.16 Å [1 more Br at 4.77 Å]", "Rb": "9 Br at 3.40 to 3.88 Å and 1 Co at 3.73 Å", "Co": "4 Br (3 at 2.40 and 1 at 2.44 Å) [CoBr₄ tetrahedron, angles 107 to 114°]", "Br1": "1 Co at 2.44 Å, 4 Rb (1 at 3.42, 1 at 3.56 and 2 at 3.88 Å) and 1 Cs at 3.60 Å", "Br2": "1 Co at 2.40 Å, 1 Rb at 3.40 Å and 3 Cs (1 at 3.66 and 2 at 3.79 Å)", "Br3": "1 Co at 2.40 Å, 2 Rb at 3.49 and 3.63 Å and 3 Cs (1 at 3.70, 1 at 3.80 and 1 at 4.33 Å)"}, "lowest_mixture_of_other_formulas": [{"formula": "Rb3CoBr5", "space_group": "I4/mcm", "share_of_atoms": 0.429, "formation_energy_eV_per_atom": -1.582, "structure_is_by_analogy": true}, {"formula": "Cs2CoBr4", "space_group": "Pnma", "share_of_atoms": 0.333, "formation_energy_eV_per_atom": -1.516, "structure_is_from": "the Materials Project"}, {"formula": "CsCoBr3", "space_group": "P6_3/mmc", "share_of_atoms": 0.238, "formation_energy_eV_per_atom": -1.277, "structure_is_by_analogy": true}], "energy_above_that_mixture_meV_per_atom": -3}, "structure": {"cell": {"a": 6.875, "b": 7.491, "c": 10.297, "beta": 111.71}, "sites": [["Cs", "2e", 0.164, 0.25, 0.4021], ["Rb", "2e", 0.3031, 0.25, 0.9703], ["Co", "2e", 0.6718, 0.25, 0.781], ["Br", "2e", 0.8493, 0.25, 0.0342], ["Br", "2e", 0.9022, 0.25, 0.6541], ["Br", "4f", 0.4501, -0.0088, 0.7224]], "relaxed_in": "r²SCAN+U+rVV10 (U = 2.3 eV on Co)", "before_relaxation": {"source": "a calculated one from the Alexandria database", "space_group": "P2_1/m", "cell": {"a": 7.38, "b": 7.746, "c": 10.28, "beta": 109.71}, "sites": [["Cs", "2e", 0.1937, 0.25, 0.4142], ["Rb", "2e", 0.2941, 0.25, 0.9636], ["Co", "2e", 0.6947, 0.25, 0.7911], ["Br", "2e", 0.8567, 0.25, 0.0375], ["Br", "2e", 0.9063, 0.25, 0.6573], ["Br", "4f", 0.4869, 0.0024, 0.7346]]}}, "notes_on_the_results": {"notes": ["Occupations of the d shells' natural orbitals, out of 1 for each spin, with U = 2.3 eV on Co: Co, majority 1.00 × 5 and minority 0.99 × 2, 0.13, 0.12, 0.11.", "The electrons with a U may settle in several states, and this is the lowest that a search found in this cell."]}, "run_times": {"relaxation_and_ground_state": ["The learned potential PET-OMat, first guess at the structure, which DFT may not use (14 atoms): 7 s on 4 vCPUs (AMD EPYC).", "r²SCAN+U+rVV10 single point, 18 runs (spin-polarised): from 11 s (28 atoms, 12 k-points, light settings) to 44 s (28 atoms, 36 k-points, light settings) on 16 vCPUs, summing to 6.0 min.", "r²SCAN+U+rVV10 single point, 6 runs (14 atoms, 24 k-points): from 21 s (light settings) to 34 s (spin-polarised, light settings) on 4 vCPUs (Intel Xeon), summing to 3.0 min.", "r²SCAN+U+rVV10 search for the lowest filling of the orbitals, 2 runs (spin-polarised, light settings): 93 s (28 atoms, 3 k-points) and 3.2 min (14 atoms, 6 k-points) on 4 vCPUs (Intel Xeon).", "r²SCAN+U+rVV10 relaxation, 6 runs (spin-polarised): from 21 s (14 atoms, 80 k-points, 2 steps) to 89 s (28 atoms, 40 k-points, 2 steps) on 16 vCPUs, summing to 5.0 min.", "r²SCAN+U+rVV10 single point with band energies, 3 runs (28 atoms, 40 k-points, spin-polarised): from 73 s (bands at 34 k-points) to 5.5 min (bands at 77 k-points) on 16 vCPUs (Intel Xeon), summing to 10 min.", "Together these used 6.1 vCPU-hours."]}}